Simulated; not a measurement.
{"title": "Diffusion of Ge through CuAl₂, by Al vacancies", "series": ["Ge in intermetallic compounds, on a host atom's site", "Guests in CuAl₂, on the Al site"], "method": "Plane-wave PAW DFT in our DFT code, in a neutral periodic cell of the ideal crystal, of fixed size, at 0 K, with no zero-point energy or spin–orbit coupling. The learned potential PET-MAD-S 1.6 proposed starting structures, and gives none of the values. r²SCAN relaxed them with quicker settings: a 2×2×2 k-mesh, a smearing of 0.2 eV, coarser grids, larger cores for a host's late metals, and plane waves that fade out around 390 eV. r²SCAN's energies are single points at those structures, on a 6×6×5 mesh (interpolated from a coarser one) with that cutoff at 450 eV and a search for lower electronic and magnetic states, and are extrapolated from a smearing of 0.1 eV to none. PBEsol, RPBE and optB86b-vdW gave single points on the coarse mesh, with spin only where r²SCAN has moments and with those structures stretched to each one's own lattice, and take r²SCAN's correction for the mesh.", "search": "The potential found 22 forms and tried 94 paths between them. r²SCAN then made 16 relaxations, screened the saddles that could matter by single points, and made 23 climbing-image elastic bands, from bent starts. No saddle's vibrations were calculated. The search allows one vacancy, within 5.6 Å of the guest, and at most one host atom on a wrong site, so it leaves out clusters of vacancies. This is diffusion through the perfect lattice, while in a real film grain boundaries are often much faster.", "definitions": "The migration barrier is the highest saddle of the lowest path found on which the guest can travel without end, over the defect's lowest form. The pair has to travel as a whole, so the vacancy must also get round the guest, or leave it and come back. A binding energy is positive where the two attract. The activation energies are the highest saddle over the lone guest on its site, with and without the cost of making the vacancy, and hold at low temperature while few guests are paired. But where a vacancy costs less than the binding energy, most guests on these sites are paired in equilibrium, so the one with equilibrium vacancies counts from the pair, and equals the migration barrier. Clusters aren't allowed for. A guest that prefers another sort of site has to pay that difference too. A removed host atom goes to a reservoir at either of two limits. Each is where the host meets that pure element (face-centred cubic Cu; face-centred cubic Al) or, if that comes first, where the other element's vacancies cost nothing. Each method has its own limits, which are named as in r²SCAN. These are outer bounds, which ignore antisites, the host's other compounds and any that the guest would form. A relaxation volume is by how much the defect would swell the crystal at a fixed shape (which the bulk modulus also assumes), and directions are on the conventional cell's three axes.", "known_errors": "Against measurements, the main method's activation energies with equilibrium vacancies, taken at a pure element's chemical potential or midway between the two and not at these records' narrower limits, were 51% off on average (2.25 eV, and at worst 101% too high, for Mo in MoSi₂) for 10 cases in TiC, ZrC, NbC, NiAl, MoSi₂, TiSi₂, CoSi₂ and TiN, and 9 were too high. That misses our mark for the values. The other functionals erred alike. The cell's size and the search's limits explain a part. The rest, which wasn't tested, is probably that real samples are off stoichiometry, and diffuse by clusters of defects or along boundaries. So diffusion in a real film may be many decades faster. The barrier wasn't checked apart from the other terms. In tests, a final mesh 1.6 times as dense moved 9 barriers by 0.01 eV on average (0.4% of their size, and 0.03 eV at most), and 21 vacancies' formation energies by 0.03 eV on average (1.4% of their size, and 0.13 eV at most). Cells of twice the size moved 14 barriers by 0.09 eV on average (3.0% of their size, and 0.39 eV at most), and 12 vacancies' formation energies by 0.07 eV on average (2.3% of their size, and 0.29 eV at most). VASP in our DFT code's place moved 7 barriers by 0.01 eV on average (0.3% of their size, and 0.02 eV at most), and 4 vacancies' formation energies by 0.01 eV on average (0.3% of their size, and 0.02 eV at most). The search can miss a lower path or form. Of 53 routes that a test searched again, twice as hard and with other potentials, 4 ended with a saddle or a resting form over 0.1 eV lower, and 2 with one that much higher, by up to 23% of the barrier. Binding energies are less sure in proportion. The denser mesh moved 7 of them by 0.03 eV on average (9% of their size, and 0.06 eV at most), and the larger cells moved 10 by 0.04 eV (10%, and 0.14 eV at most).", "host": {"name": "CuAl₂", "structure": "the θ phase", "space_group": "I4/mcm (140)", "r²SCAN lattice constants, Å": [6.001, 6.001, 4.801], "r²SCAN bulk modulus, GPa": 114, "supercell": "96 sites, at least 12 Å from their images", "formation energy, eV per atom": {"r²SCAN": -0.16, "PBEsol": -0.17, "RPBE": -0.15, "optB86b-vdW": -0.16}, "r²SCAN mean Bader charges, e": {"Cu": -2.1, "Al": 1.06}, "r²SCAN chemical potentials, in eV from the pure elements'": {"Cu-rich": {"Cu": 0.0, "Al": -0.24}, "Al-rich": {"Cu": -0.48, "Al": 0.0}}}, "values": {"migration barrier, eV": {"r²SCAN": 0.71, "PBEsol": 0.75, "RPBE": 0.62, "optB86b-vdW": 0.61}, "vacancy's formation energy, eV": {"against pure Al": {"r²SCAN": 1.33, "PBEsol": 1.5, "RPBE": 1.3, "optB86b-vdW": 1.4}, "Cu-rich": {"r²SCAN": 1.09, "PBEsol": 1.24, "RPBE": 1.07, "optB86b-vdW": 1.16}, "Al-rich": {"r²SCAN": 1.33, "PBEsol": 1.5, "RPBE": 1.3, "optB86b-vdW": 1.4}}, "activation energy with equilibrium vacancies, eV": {"Cu-rich": {"r²SCAN": 1.67, "PBEsol": 1.88, "RPBE": 1.57, "optB86b-vdW": 1.66}, "Al-rich": {"r²SCAN": 1.91, "PBEsol": 2.14, "RPBE": 1.8, "optB86b-vdW": 1.9}}, "binding energy of the lowest pair, eV": {"r²SCAN": 0.12, "PBEsol": 0.11, "RPBE": 0.12, "optB86b-vdW": 0.11}, "activation energy at a fixed concentration of vacancies, eV": {"r²SCAN": 0.59, "PBEsol": 0.64, "RPBE": 0.5, "optB86b-vdW": 0.5}, "r²SCAN binding energy of a pair 5.51 Å apart, partly with the quicker settings, eV": -0.01, "the path's highest hop that moves the guest": {"in which": "the guest moves 2.82 Å", "its top over the lowest pair, eV": {"r²SCAN": 0.71, "PBEsol": 0.75, "RPBE": 0.62, "optB86b-vdW": 0.61}}, "directions": "That barrier is for travel along [0 0 1] or any equivalent. A vacancy that goes further than 5.6 Å from the guest wasn't tried, and might open more directions at that barrier.", "migration barrier within the (1 1 0) plane or any equivalent (an upper bound), eV": {"r²SCAN": 0.82, "PBEsol": 0.75, "RPBE": 0.71, "optB86b-vdW": 0.68}, "migration barrier in all three dimensions (an upper bound), eV": {"r²SCAN": 1.06, "PBEsol": 1.07, "RPBE": 0.94, "optB86b-vdW": 0.95}, "agreement": "r²SCAN, PBEsol, RPBE and optB86b-vdW put the migration barrier from 0.61 to 0.75 eV, a spread of 20% of r²SCAN's value."}, "rates": {"about": "Each is log₁₀ of a rate in s⁻¹, as ν exp(−E/kT) with that functional's energy. ν is 2.3 THz, the frequency in a sine-shaped well of the limiting hop's r²SCAN height, length and mass. That leaves out the entropy and the number of equivalent hops, which can add two or more decades, and an error of 0.1 eV is 0.75 decades at 400 °C.", "one pair's passages over the highest saddle": {"100 °C": {"r²SCAN": 2.8, "PBEsol": 2.3, "RPBE": 4.0, "optB86b-vdW": 4.1}, "400 °C": {"r²SCAN": 7.0, "PBEsol": 6.8, "RPBE": 7.7, "optB86b-vdW": 7.8}, "800 °C": {"r²SCAN": 9.0, "PBEsol": 8.9, "RPBE": 9.4, "optB86b-vdW": 9.5}}}, "the lowest form, in r²SCAN": {"form": "The guest is on a site of Al, 0.13 Å from its centre. Empty site: Al (2.9 Å from the guest).", "guest's nearest atoms' distances, Å": {"Cu": [2.54, 2.58, 2.58, 2.61], "Al": [2.59, 2.84, 2.94, 3.08, 3.13, 3.13, 3.15, 3.26]}, "guest's moment, μB": 0.0, "relaxation volume, Å³": -2.1, "atoms around the guest (x y z from it, Å)": "Cu -0.84 -2.11 1.12; Cu 2.13 0.92 1.13; Cu -0.87 -2.08 -1.26; Al -1.82 1.84 -0.07; Cu 2.10 0.90 -1.26; Al 1.18 -1.14 2.32; Al 1.17 -1.14 -2.45; Al 0.16 1.94 2.38; Al -1.84 -0.05 -2.53; Al 0.08 1.87 -2.50; Al -2.93 -1.15 -0.03; Al 1.24 3.02 -0.11; Al 1.21 -3.08 -0.08; Al 3.11 -1.16 -0.07"}, "the highest saddle, in r²SCAN": {"on a hop in which": "the guest moves 2.82 Å", "guest's nearest atoms' distances, Å": {"Cu": [2.33], "Al": [2.5, 2.51, 2.71, 2.72]}, "guest's Bader charge, e": -1.04, "guest's Bader volume, Å³": 24.9, "guest's moment, μB": 0.0, "relaxation volume, Å³": 1.6, "atoms around the guest (x y z from it, Å)": "Cu 0.00 -2.33 0.00; Al 1.03 1.86 1.32; Al -1.05 1.87 -1.30; Al 2.08 -1.26 1.20; Al -2.08 -1.27 -1.20; Cu 2.97 0.81 0.00; Cu -2.97 0.81 0.01; Cu 0.02 -2.20 2.39; Cu -0.02 -2.21 -2.39"}, "path": {"about": "Energies here are r²SCAN's with the quicker settings, over form A, which is the lowest with the final ones. These hops can be repeated without end, and each round advances the guest by 2.4 Å along [0 0 1] on average.", "forms": {"A": {"energy, eV": 0.0, "form": "The guest is on a site of Al, 0.13 Å from its centre. Empty site: Al (2.9 Å from the guest)."}, "B": {"energy, eV": 0.04, "form": "The guest is on a site of Al, 0.11 Å from its centre. Empty site: Al (3.1 Å from the guest)."}}, "hops": [{"from": "A", "to": "B", "in which": "an atom of Al moves 2.81 Å", "top, eV": 0.66}, {"from": "B", "to": "A", "in which": "an atom of Al moves 2.81 Å", "top, eV": 0.66}, {"from": "A", "to": "A", "in which": "the guest moves 2.82 Å", "top, eV": 0.64}]}, "run_times": ["r²SCAN relaxation of the perfect supercell, in our DFT code (96 atoms): 31 s on 16 vCPUs (AMD EPYC).", "r²SCAN single points at the full cutoff, on the fine mesh with a search for lower electronic states, and on the coarse mesh, in our DFT code, 12 runs (95 to 96 atoms): 268 to 980 s each on 16 vCPUs (AMD EPYC, Intel Xeon).", "single points in PBEsol, RPBE, optB86b-vdW, in our DFT code, 4 runs (95 to 96 atoms): 53 to 1,250 s each on 8 vCPUs (AMD EPYC, Intel Xeon).", "relaxations of a reference crystal or molecule in each functional, in our DFT code, 8 runs (1 to 8 atoms): 5 to 119 s each on 8 vCPUs (AMD EPYC).", "a search for forms and paths with the learned potential PET-MAD-S 1.6, which only proposes structures (95 atoms): 454 s on 8 vCPUs (Intel Xeon).", "a stretch of the search for the lowest path, which is many r²SCAN relaxations and elastic bands, in our DFT code, 3 runs (95 atoms): 1,674 to 2,711 s each on 16 vCPUs (Intel Xeon).", "a search for single sites' forms with the learned potential PET-MAD-S 1.6, which only proposes structures, 2 runs (95 to 96 atoms): 53 to 171 s each on 4 vCPUs (Intel Xeon).", "r²SCAN relaxations of one site, in our DFT code, 2 runs (95 to 96 atoms): 25 to 47 s each on 8 vCPUs (AMD EPYC)."]}